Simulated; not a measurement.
{"formula": "Cs2WBr4F2", "space_group": "I4/mmm", "property": "effective masses", "method": {"name": "r²SCAN+U+rVV10 without spin–orbit coupling or phonons, as the bare bands' conductivity masses, averaged over each edge's carriers at 300 K", "program": "The DFT code and BoltzTraP2 26.3.1", "known_error": "We have no test on bands as narrow as its electrons', whose masses depend strongly on the functional and the U, and whose real carriers often hop as small polarons."}, "notes": ["A carrier's mass is the harmonic mean over directions.", "The distance to the next band is the least at one k-point, among the states within 0.1 eV of the edge.", "Spin–orbit coupling on its heavy atoms can change the masses markedly.", "Values are capped at 50 mₑ. A heavier mass is only rough, and the interpolation's noise can make it far too light.", "Coordinates of k are in the reciprocal axes of the conventional cell.", "The remaining notes are on the crystal's structure and ground state.", "In our tests on five chlorides and bromides, the gap in r²SCAN with a U was up to 1.5 eV too narrow. We have tested no fluoride, whose gap may be several eV too narrow."], "caution": "Some of these results are doubtful; see the notes after them.", "values": {"electron_mass_mₑ": 12, "electron_masses_by_direction_mₑ": {"in the ab plane": 14, "along c": 9.3}, "electron_density_of_states_mass_mₑ": 15, "effective_density_of_conduction_states_at_300_K_per_cm3": 1.4e+21, "conduction_bottom_at": "zone-boundary point k = (0.5, 0.5, 0)", "distance_to_the_next_conduction_band_eV": 0.0, "hole_mass_mₑ": 2.4, "hole_masses_by_direction_mₑ": {"in the ab plane": 1.6, "along c": "over 50"}, "hole_density_of_states_mass_mₑ": 5.4, "effective_density_of_valence_states_at_300_K_per_cm3": 3.1e+20, "valence_top_at": "zone-boundary point k = (0.5, 0.5, 0)", "distance_to_the_next_valence_band_eV": 1.48}, "structure": {"cell": {"a": 7.732, "c": 9.679}, "sites": [["Cs", "4d", 0, 0.5, 0.25], ["W", "2a", 0, 0, 0], ["Br", "8h", 0.2377, 0.2377, 0], ["F", "4e", 0, 0, 0.192]], "relaxed_in": "r²SCAN+U+rVV10 (U = 3 eV on W)", "starting_structure": "a calculated one, made by putting other elements into a structure from the Materials Project or the Crystallography Open Database and relaxing it with the learned potential PET-OMat"}, "ground_state": {"method": "r²SCAN+U+rVV10", "program": "dft", "energy_above_hull_meV_per_atom": 67, "magnetic_order": "none"}, "notes_on_the_results": {"notes": ["Holes, whose edge lies at the zone-boundary point k = (0.5, 0.5, 0): 1.62 mₑ in the ab plane and 110 along c, with a harmonic mean of 2.41. Their density-of-states mass, with all bands and valleys, is 5.36 mₑ. At the edge's own wavevector, the next band lies 1.84 eV lower. Among the states within 0.1 eV of the edge, that vertical distance falls to about 1.48 eV.", "With spin–orbit coupling the conduction bottom is at Γ, so the electrons' masses may differ from these."]}, "run_times": {"this_property": ["r²SCAN+U+rVV10 single point with band energies, 2 runs (9 atoms, 5×5×5 k-mesh): 7 s (bands at 1 k-point) and 12 s (bands at 27 k-points) on 4 vCPUs (Intel Xeon).", "r²SCAN+U+rVV10 single point with band energies, 4 runs (9 atoms, 5×5×5 k-mesh): from 10 s (bands at 92 k-points) to 16 s (bands at 320 k-points) on 16 vCPUs (Intel Xeon), summing to 55 s.", "BoltzTraP2, band interpolation and Boltzmann transport (9 atoms, 3 bands, 231 irreducible k-points): 7 s on 4 vCPUs (AMD EPYC).", "Together these used 16 vCPU-minutes."]}}